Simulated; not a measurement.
{"reaction": "In(NEtMe)3 + H2O → In(NEtMe)2(OH) + HNEtMe", "what": "Exchange of NEtMe in tris(ethylmethylamido)indium with H2O, in the gas", "ligands": {"NEtMe": "ethylmethylamido", "OH": "hydroxo"}, "about": "Each species is calculated as one uncharged molecule in vacuum, in its lowest form found, whatever its form in a real solid, liquid or vapour. Molecules are chosen to fill series, and some have never been made.", "series": ["Exchange of NEtMe in M(NEtMe)3 with H2O, in the gas", "Exchange of X in InX3 with H2O, in the gas", "Exchange of NEtMe in In(NEtMe)3 with a co-reactant, in the gas"], "method": {"program": "The DFT code, in Gaussian basis sets, with all electrons and scalar relativity (X2C).", "structures": "Shapes, conformers and spins were searched with the learned potential OrbMol-v2. The lowest few of each spin were then relaxed in PBE0-D3(BJ), which also gave the harmonic vibrations. That used x2c-TZVPPall on C and H, and the energies' basis on other atoms.", "energies": "Single points on those structures, each with a search for lower electronic states, in x2c-TZVPPall (quadruple zeta from K on) with added diffuse functions, and with no counterpoise correction. Open shells are unrestricted, and so is a singlet where that lowers it. Each species has the spin that is lowest in ωB97M-V, which is the main method. ωB97M(2) is a double hybrid.", "CCSD(T)": "On restricted Hartree–Fock orbitals, in x2c-TZVPPall, plus MP2's change on going to x2c-QZVPPall with added diffuse functions. Hf to Hg instead have cc-pwCVTZ-PP and cc-pwCVQZ-PP, with core potentials. The valence is correlated, with any shells just under it, and the rest is frozen. It isn't extrapolated to a complete basis.", "thermal_terms": "An ideal gas at 1 bar, of rigid rotors with PBE0-D3(BJ)'s unscaled harmonic vibrations. The entropy of modes under about 100 cm⁻¹ is damped by Grimme's formula. Only one conformer counts, so entropies and free energies of floppy molecules are rough. All the methods share these terms, and the spin–orbit shift.", "charges_and_bond_orders": "Intrinsic charges and spin populations come from the DFT code's own form of intrinsic atomic orbitals, and bond orders are Wiberg–Mayer indices in similar orbitals.", "spin_orbit_coupling": "Its shift is that of self-consistent two-component PBE0, in a triple-zeta basis with spin–orbit core potentials on heavy atoms. A light degenerate radical has its first-order lowering instead, and a free F, Cl or Br atom has its hydride's shift plus that lowering (an atom's from the DFT code's built-in PBE atom)."}, "check_against_measurements": "This reaction counts as unchecked, as the check had too few cases like it. On 30 measured exchange enthalpies (nearly all the mean, per ligand, of replacing all of a centre's halides, methyls or hydrides with HF or water), ωB97M-V is off by a mean of 5 kJ/mol (11%), and passes the marks that were set beforehand.", "check_of_the_search": "Of 139 random reactions that were searched again, with 2.5 times the effort and other random starts, 0 of 263 species and 2 of 32 saddles came out over 4 kJ/mol lower. The largest fall in a barrier was 41 kJ/mol (13%). The reaction enthalpies moved by a mean of 0.1 kJ/mol (0.04%). That leaves out 1 whose repeat hadn't ended.", "products_less_reactants": {"enthalpy_at_298_K_kJ_per_mol": {"ωB97M-V": -24.2, "PBE0-D3(BJ)": -23.1, "r²SCAN-D4": -28.6, "ωB97M(2)": -25.0, "CCSD(T)": -20.8}, "agreement": "The 5 values agree on its sign. They span 8 kJ/mol, or 32% of ωB97M-V's.", "its_parts_kJ_per_mol": {"ωB97M-V electronic energy": -27.8, "spin–orbit shift": 0.1, "PBE0-D3(BJ) zero-point energy": 7.8, "heating to 298 K": -4.3}, "PBE0-D3(BJ)_entropy_at_298_K_J_per_mol_K": 40, "ωB97M-V_Gibbs_energy_at_1_bar_kJ_per_mol": {"298 K": -36, "500 K": -45, "700 K": -55}, "D3(BJ)_dispersion's_part_of_PBE0's_value_kJ_per_mol": 14.9}, "barrier": {"path": "One step, in the reactant's spin, in which one molecule of the co-reactant binds to the centre, and passes a hydrogen to the leaving ligand's donor atom. No other mechanism was searched, and one may be faster. Any complex of the two reactants isn't calculated here. Where a Lewis acid meets a base such as NH3 or H2O, the barrier from their complex can be higher by 100 kJ/mol or more.", "search": "It's the lowest found in 48 tries with the learned potential OrbMol-v2, refined in PBE0-D3(BJ). Only the potential's own saddle, which lies close by, was followed downhill to both sides.", "check_against_measurements": "This kind of step is unchecked, as the check had no such case. A check on 9 measured activation energies (of β-hydride elimination from alkyls of B, Al and Ga, and of the decay of SiH4, Si2H6 and GeH4) missed its marks, as only 5 gave a saddle in PBE0. With ωB97M-V added for such saddles, 9 of the same cases give one, and ωB97M-V is off by a mean of 10 kJ/mol (6.3%), and most on Si2H6, whose saddle lies under its products. Its changes between like molecules are 83% off, and too few are clear for a verdict.", "notes": ["The saddle lies below the separate reactants, which first bind to each other.", "In enthalpy the saddle lies below the separate products, so parting those takes more than this barrier."], "from_the_separate_reactants_to_the_saddle_without_tunnelling": {"enthalpy_at_298_K_kJ_per_mol": {"ωB97M-V": -50.6, "PBE0-D3(BJ)": -54.6, "r²SCAN-D4": -62.6, "ωB97M(2)": -49.1, "CCSD(T)": -48.7}, "agreement": "The 5 values agree on its sign. They span 14 kJ/mol, or 27% of ωB97M-V's.", "its_parts_kJ_per_mol": {"ωB97M-V electronic energy": -45.9, "spin–orbit shift": 0.1, "PBE0-D3(BJ) zero-point energy": 0.8, "heating to 298 K": -5.6}, "PBE0-D3(BJ)_entropy_at_298_K_J_per_mol_K": -161, "ωB97M-V_Gibbs_energy_at_1_bar_kJ_per_mol": {"298 K": -3, "500 K": 31, "700 K": 64}, "D3(BJ)_dispersion's_part_of_PBE0's_value_kJ_per_mol": -11.3}, "saddle_in_PBE0-D3(BJ)": {"imaginary_wavenumber_cm⁻¹": 547, "breaking": [{"bond": "O–H", "length_Å": 1.122, "order": 0.51}, {"bond": "In–N", "length_Å": 2.162, "order": 0.59}], "forming": [{"bond": "N–H", "length_Å": 1.429, "order": 0.33}, {"bond": "In–O", "length_Å": 2.28, "order": 0.33}], "moving_hydrogen's_intrinsic_charge_e": 0.35, "centre's_intrinsic_charge_e": 1.07, "atoms_Å": "In 0.000 0.000 0.000; C 0.517 3.536 0.713; C 1.668 2.587 0.418; N 1.498 1.243 0.942; C 1.662 1.167 2.380; H 0.346 3.641 1.786; H 0.719 4.530 0.310; H -0.403 3.169 0.249; H 2.601 3.010 0.818; H 1.796 2.521 -0.667; H 0.917 1.746 2.939; H 1.584 0.129 2.708; H 2.652 1.541 2.675; C -1.003 -2.988 -0.337; C -1.660 -2.369 0.878; N -0.955 -1.206 1.349; C -1.598 -0.607 2.489; H -1.508 -3.908 -0.633; H -1.046 -2.312 -1.200; H 0.045 -3.219 -0.134; H -1.692 -3.114 1.688; H -2.719 -2.147 0.643; H -1.039 0.260 2.847; H -2.632 -0.276 2.290; H -1.653 -1.323 3.322; C -2.936 0.554 -1.309; C -1.858 0.446 -2.366; N -0.542 0.718 -1.845; C 0.448 0.790 -2.886; H -3.924 0.385 -1.740; H -2.927 1.546 -0.851; H -2.798 -0.189 -0.516; H -1.922 -0.546 -2.851; H -2.071 1.175 -3.164; H 1.425 1.067 -2.483; H 0.576 -0.152 -3.447; H 0.179 1.560 -3.624; O 2.125 -0.769 -0.301; H 2.196 0.204 0.252; H 2.540 -0.720 -1.163"}}, "rates": {"method": "Transition-state theory for this one path, with no tunnelling or recrossing, for a free precursor molecule in 100 Pa of the co-reactant. It's capped where the step or its reverse would outrun the collisions of hard spheres 5 Å across. Where the two bind by over about 90 kJ/mol, most of the precursor can be held as their complex, and reacts more slowly than this. It's the forward rate alone, in the high-pressure limit, so a small molecule at a reactor's pressure can be far slower, and a surface far faster. The rates aren't checked against measurements, and an error of 10 kJ/mol changes one 8-fold at 300 °C. The methods share their entropies, whose error can be tenfold too, and isn't in the spread.", "200 °C": {"log10_of_the_rate_per_s": {"ωB97M-V": 7.0, "PBE0-D3(BJ)": 7.0, "r²SCAN-D4": 7.0, "ωB97M(2)": 6.9, "CCSD(T)": 6.9}, "spread_across_methods_in_powers_of_ten": 0.1, "at the cap that the reactants' meeting sets": ["ωB97M-V", "PBE0-D3(BJ)", "r²SCAN-D4"]}, "300 °C": {"log10_of_the_rate_per_s": {"ωB97M-V": 6.1, "PBE0-D3(BJ)": 6.5, "r²SCAN-D4": 6.9, "ωB97M(2)": 6.0, "CCSD(T)": 6.0}, "spread_across_methods_in_powers_of_ten": 1.0, "at the cap that the reactants' meeting sets": ["r²SCAN-D4"], "in_ωB97M-V": {"set_by": "the saddle", "ΔH_kJ_per_mol": -50, "log10_of_the_prefactor_of_exp(−ΔH/RT)_per_s": 1.5}}, "400 °C": {"log10_of_the_rate_per_s": {"ωB97M-V": 5.5, "PBE0-D3(BJ)": 5.8, "r²SCAN-D4": 6.4, "ωB97M(2)": 5.4, "CCSD(T)": 5.4}, "spread_across_methods_in_powers_of_ten": 1.1, "in_ωB97M-V": {"set_by": "the saddle", "ΔH_kJ_per_mol": -50, "log10_of_the_prefactor_of_exp(−ΔH/RT)_per_s": 1.6}}}, "species": [{"species": "In(NEtMe)3", "name": "tris(ethylmethylamido)indium", "formula": "C9H24InN3", "spin": "singlet", "starts_relaxed": {"by the learned potential": 48, "by DFT, until clearly higher": 2}, "in_PBE0-D3(BJ)": {"bonds_to_the_centre": [{"ligand": "NEtMe", "count": 3, "distances_Å": {"In–N": 2.034}, "bond_order": 0.88, "relaxed_force_constant_N_per_m": 250, "ligand's_intrinsic_charge_e": -0.34}], "angles_degrees": {"N–In–N": [109, 120, 131]}, "centre's_charge_e": {"intrinsic": 1.01, "Bader": 1.6}, "dipole_moment_D": 0.89, "highest_filled_level_eV": -5.5, "orbital_gap_eV": 4.99, "zero_point_energy_kJ_per_mol": 863.5, "entropy_at_298_K_J_per_mol_K": 602, "strongest_harmonic_infrared_bands_[cm⁻¹,km/mol]": [[1066, 176], [1261, 176], [2914, 344], [2949, 400], [2975, 297]], "atoms_Å": "In 0.000 0.000 0.000; C 0.794 3.248 -0.077; C 1.846 2.401 0.607; N 1.346 1.120 1.035; C 2.205 0.473 1.995; H -0.036 3.447 0.605; H 1.212 4.205 -0.395; H 0.389 2.753 -0.964; H 2.208 2.942 1.494; H 2.727 2.302 -0.054; H 2.314 1.084 2.903; H 1.795 -0.494 2.295; H 3.221 0.292 1.608; C -0.879 -3.130 -0.538; C -1.464 -2.597 0.752; N -0.782 -1.423 1.226; C -1.134 -1.072 2.578; H -1.409 -4.024 -0.870; H -0.951 -2.395 -1.346; H 0.174 -3.386 -0.404; H -1.386 -3.379 1.524; H -2.549 -2.426 0.620; H -0.589 -0.184 2.904; H -2.209 -0.863 2.703; H -0.885 -1.887 3.273; C -2.780 -0.047 -1.779; C -1.544 -0.040 -2.653; N -0.376 0.428 -1.954; C 0.736 0.691 -2.831; H -3.652 -0.390 -2.337; H -2.987 0.957 -1.402; H -2.662 -0.715 -0.920; H -1.398 -1.045 -3.091; H -1.720 0.627 -3.510; H 1.589 1.087 -2.273; H 1.085 -0.201 -3.375; H 0.466 1.441 -3.589"}}, {"species": "H2O", "name": "water", "formula": "H2O", "smiles": "O", "spin": "singlet"}, {"species": "In(NEtMe)2(OH)", "name": "bis(ethylmethylamido)(hydroxo)indium", "formula": "C6H17InN2O", "spin": "singlet", "starts_relaxed": {"by the learned potential": 44, "by DFT, until clearly higher": 4}, "in_PBE0-D3(BJ)": {"bonds_to_the_centre": [{"ligand": "NEtMe", "count": 1, "distances_Å": {"In–N": 2.027}, "bond_order": 0.84, "relaxed_force_constant_N_per_m": 243, "ligand's_intrinsic_charge_e": -0.33}, {"ligand": "NEtMe", "count": 1, "distances_Å": {"In–N": 2.014}, "bond_order": 0.88, "relaxed_force_constant_N_per_m": 261, "ligand's_intrinsic_charge_e": -0.31}, {"ligand": "OH", "count": 1, "distances_Å": {"In–O": 1.998}, "bond_order": 0.78, "relaxed_force_constant_N_per_m": 279, "ligand's_intrinsic_charge_e": -0.5}], "angles_degrees": {"N–In–N": [137], "N–In–O": [109, 114]}, "centre's_charge_e": {"intrinsic": 1.14, "Bader": 1.66}, "dipole_moment_D": 2.52, "highest_filled_level_eV": -5.95, "orbital_gap_eV": 5.09, "zero_point_energy_kJ_per_mol": 610.2, "entropy_at_298_K_J_per_mol_K": 522, "strongest_harmonic_infrared_bands_[cm⁻¹,km/mol]": [[1064, 106], [1211, 112], [2923, 197], [2957, 257], [2989, 149]], "atoms_Å": "In 0.000 0.000 0.000; C -2.689 0.473 -1.827; C -2.901 -0.565 -0.746; N -1.951 -0.442 0.330; C -2.318 -1.193 1.504; H -2.777 1.480 -1.414; H -1.701 0.381 -2.291; H -3.425 0.363 -2.625; H -2.902 -1.574 -1.195; H -3.909 -0.431 -0.325; H -1.585 -1.054 2.302; H -2.403 -2.276 1.321; H -3.290 -0.856 1.891; C 0.162 -1.864 -2.731; C 0.938 -0.569 -2.851; N 1.263 0.001 -1.569; C 2.313 0.989 -1.617; H 0.742 -2.605 -2.177; H -0.072 -2.274 -3.715; H -0.790 -1.721 -2.210; H 1.880 -0.773 -3.379; H 0.385 0.135 -3.499; H 2.059 1.859 -2.243; H 2.542 1.354 -0.614; H 3.234 0.553 -2.029; O 0.989 0.614 1.624; H 0.422 0.769 2.380"}}, {"species": "HNEtMe", "name": "ethylmethylamine", "formula": "C3H9N", "smiles": "CCNC", "spin": "singlet"}], "run_times": ["search over shapes, conformers and spins, with the learned potential OrbMol-v2, 4 runs (3 to 37 atoms): 13 to 558 s each on 4 vCPUs (AMD EPYC).", "PBE0-D3(BJ) relaxations and vibrations, in the DFT code, 2 runs (27 to 37 atoms): 509 to 539 s each on 16 vCPUs (AMD EPYC).", "single points in four functionals, with PBE0's charges and bond orders, in the DFT code, 3 runs (27 to 40 atoms): 161 to 320 s each on 16 vCPUs (AMD EPYC).", "PBE0-D3(BJ) relaxations and vibrations, in the DFT code, 2 runs (3 to 13 atoms): 7 to 25 s each on 4 vCPUs (AMD EPYC).", "single points in four functionals, with PBE0's charges and bond orders, in the DFT code, 2 runs (3 to 13 atoms): 13 to 39 s each on 4 vCPUs (AMD EPYC).", "PBE0 single points without and with spin–orbit coupling, in the DFT code, 2 runs (37 to 40 atoms): 35 to 38 s each on 16 vCPUs (AMD EPYC).", "CCSD(T) in a triple-zeta basis, and MP2 in a quadruple-zeta one, in the DFT code, 3 runs (27 to 40 atoms): 37 to 112 s each on one H200.", "PBE0 single points without and with spin–orbit coupling, in the DFT code, 2 runs (3 to 13 atoms): 3 to 6 s each on 4 vCPUs (AMD EPYC).", "CCSD(T) in a triple-zeta basis, and MP2 in a quadruple-zeta one, in the DFT code (3 atoms): 3 s on 4 vCPUs (AMD EPYC).", "PBE0 single points without and with spin–orbit coupling, in the DFT code (27 atoms): 33 s on 8 vCPUs (Intel Xeon).", "CCSD(T) in a triple-zeta basis, and MP2 in a quadruple-zeta one, in the DFT code (13 atoms): 26 s on 8 vCPUs (AMD EPYC).", "search for the saddle point, with the learned potential OrbMol-v2 (40 atoms): 2,037 s on 4 vCPUs (AMD EPYC).", "PBE0-D3(BJ) saddle search and vibrations, in the DFT code (40 atoms): 545 s on 16 vCPUs (AMD EPYC)."]}